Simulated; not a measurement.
{"material": "amorphous SiO₂/largely crystalline HfO₂ with an oxide layer of 75% P and 25% Al", "family": "dipole layers between amorphous silica and largely crystalline hafnia", "design": {"dopant": "P", "codopant": "Al", "share": 25}, "added_cations_1e14_per_cm2": {"Al": 1.81, "P": 5.44}, "method": "Learned potentials made this structure. NEP89 quenched the two films, and PET-MAD relaxed them, and then, with every mass set to 25 u, melted the middle of the stack at 5000 K, held it at 3200 K for 4.5 ps, cooled it to 1400 K in 9 ps and then to 100 K, and relaxed it. r²SCAN at 500 eV (PAW, Γ point, dipole correction) then relaxed it for up to 12 steps, towards 0.12 eV/Å. Atoms tagged 0 stayed where the potentials put them, and those tagged 2 moved as one body. The undoped stacks' and crystalline oxides' values were calculated beforehand in the DFT code, with the same PAW files. A threshold shift is the vacuum step of a blank, which is the same stack with a layer of HfO₂, less this stack's. In trials with P alone, no chain of bonds joined the silica to the hafnia in 3 of 16 cells. The shift of such a cell is that of two separate faces with the oxide between them, and not of a bonded gate stack.", "check_against_measurements": "This method missed its check: for six elements, differences between mean shifts were 0.32 V off, where 0.25 was allowed and predicting no change gives 0.44. That supports a large change's direction, and not its size. The other quantities are unchecked. Measured with Al alone, in other stacks: +40 mV for each 10¹⁴/cm² (Suarez-Segovia et al., IEEE Electron Device Letters), and +0.12 V for 0.56 nm of its oxide (Zheng et al., IEEE Transactions on Electron Devices, 2022). No measured shift was compared for P.", "limits": "There is no silicon channel, gate metal or fixed charge, and the layer was put at the interface by hand. The potentials have no explicit long-range electrostatics. PET-MAD's energies favour large dipoles more than r²SCAN's do, so it probably exaggerates differences between layers. The slab's free faces can set its gap. The melt's height is fixed by an assumed volume for each oxide, which the added thickness mostly repeats.", "note": "This is one small glass. Its step scatters from glass to glass by 0.6 to 1.2 V, depending on the layer, so only the mean of many is a prediction. A state's shares are as the DFT code divides it among the atoms, and another division would give other shares.", "zero_of_the_shifts": "The blank only adds HfO₂ to HfO₂, which should shift nothing, yet its vacuum step lies 0.26 ± 0.05 V from that of the stack with no layer, for an unknown cause. So the zero of these shifts is unsure by about that much, and those from the blank were mostly more negative than the measured ones.", "threshold_shift_of_all_cells_V": {"mean": -0.291, "standard_error": 0.093, "cells": 126, "mean_from_the_stack_with_no_layer": -0.027}, "r2SCAN": {"vacuum_step_hafnia_less_silica_eV": 0.62, "slab_gap_eV": 3.148, "highest_filled_state_shares": {"O": 0.94, "Si": 0.0, "Hf": 0.04, "P": 0.0, "Al": 0.02}, "lowest_empty_state_shares": {"O": 0.58, "Si": 0.38, "Hf": 0.03, "P": 0.02, "Al": 0.0}, "threshold_shift_V": -2.449, "largest_force_left_eV_per_angstrom": 0.089, "dopants": {"Al": {"effective_coordination_number": 3.99, "oxygen_bond_angstrom": 1.772, "share_of_its_oxygens_on_Si": 0.0, "share_of_its_oxygens_on_Hf": 0.75}, "P": {"effective_coordination_number": 3.92, "oxygen_bond_angstrom": 1.537, "share_of_its_oxygens_on_Si": 0.25, "share_of_its_oxygens_on_Hf": 0.62}}, "Si_O_Si_bridges": 45, "oxygens_on_one_Si": 6, "O_O_bonds": 0}, "structure_from_the_learned_potentials": {"cell_angstrom": [10.5, 10.5, 30.0], "elements": "O O Si O O Si O O O O Si Si O Si O O Si Si Si O Si O O O Si Si O O O O Si Si O O O O Si O O O O O Si O Si Si O Si O O O O Si O O O O O O O O Si O Si Si Si O O Si O O O O O Hf O O O O O O Hf Hf Hf Hf O Hf Hf O O O O O O O Hf O Hf O O O O O O Hf O Hf Hf O O Hf O Hf O O O O O Hf Hf Hf O O Hf O O O Hf O O O Hf Hf O O Hf O O O O Hf Hf O O P O O O O P O O O O Al O P O O O O P O P O P Al O O O", "tags": "10011100110111100111001010010100011010000001010000110001011001111111010121122121211112211111222221211221122211222122111111112222111221221211222211111111111111111111111111", "positions_angstrom": [[8.84, 4.32, 12.193], [4.109, 6.675, 7.476], [1.584, 4.051, 8.0], [8.599, 8.384, 11.965], [4.927, 2.868, 9.41], [9.14, 3.078, 11.167], [2.352, 7.379, 5.723], [8.678, 5.124, 7.616], [2.525, 1.917, 9.956], [8.161, 1.971, 11.762], [1.629, 8.667, 6.444], [7.561, 5.216, 11.744], [10.462, 6.702, 12.265], [1.325, 8.021, 9.612], [6.496, 2.234, 13.808], [1.655, 8.47, 8.07], [7.398, 9.168, 8.532], [2.445, 5.138, 10.682], [7.847, 1.521, 13.285], [1.715, 0.97, 12.218], [3.836, 0.393, 6.301], [2.869, 3.189, 7.532], [2.195, 3.886, 11.823], [0.127, 3.354, 7.835], [1.706, 2.369, 11.298], [7.943, 5.652, 6.252], [7.91, 9.407, 5.432], [10.238, 7.69, 9.829], [6.96, 10.434, 7.612], [2.086, 6.732, 10.305], [5.672, 6.67, 7.896], [6.789, 10.482, 5.992], [5.194, 10.15, 5.751], [1.556, 9.365, 10.516], [5.936, 9.388, 11.919], [5.534, 3.272, 6.658], [9.384, 7.284, 11.117], [0.074, 8.82, 5.956], [6.182, 8.06, 8.592], [6.534, 6.389, 6.565], [7.602, 4.289, 5.38], [2.514, 9.981, 6.049], [3.943, 3.288, 6.302], [4.591, 0.465, 10.44], [9.007, 8.393, 6.158], [4.667, 10.382, 11.95], [3.984, 0.674, 7.907], [2.973, 6.073, 6.47], [8.116, 2.613, 7.283], [3.692, 1.853, 5.547], [0.981, 8.879, 13.056], [1.596, 4.403, 9.544], [9.042, 3.619, 8.131], [3.614, 4.779, 5.648], [7.008, 1.477, 5.347], [4.036, 5.13, 10.562], [8.846, 6.849, 5.606], [0.127, 2.541, 11.077], [8.683, 3.479, 9.683], [8.65, 8.45, 7.757], [5.913, 5.393, 8.864], [3.994, 1.499, 9.348], [7.892, 10.45, 12.992], [7.525, 9.552, 11.676], [1.885, 9.863, 12.017], [5.309, 4.356, 9.946], [8.247, 6.232, 10.68], [6.404, 4.288, 11.141], [7.038, 2.917, 6.117], [7.708, 9.743, 10.038], [1.665, 5.462, 7.221], [3.403, 9.451, 12.34], [0.505, 5.967, 24.646], [0.534, 4.338, 18.086], [0.66, 5.236, 16.24], [8.145, 7.708, 22.638], [5.425, 0.713, 22.833], [1.708, 2.228, 19.539], [8.189, 2.456, 24.592], [4.043, 9.458, 20.966], [0.5, 2.467, 24.652], [3.464, 6.667, 14.673], [2.76, 7.855, 20.602], [10.133, 6.008, 19.022], [5.196, 5.854, 19.252], [0.498, 9.47, 24.653], [6.897, 4.208, 24.219], [7.769, 7.743, 20.495], [9.323, 9.341, 21.029], [6.558, 1.183, 19.049], [6.827, 9.402, 20.493], [3.496, 7.591, 18.58], [8.145, 4.206, 22.634], [8.189, 9.453, 24.598], [5.424, 4.213, 22.829], [1.647, 7.718, 24.224], [0.174, 0.715, 22.836], [3.002, 0.618, 20.546], [2.895, 7.724, 22.637], [5.303, 5.037, 17.167], [8.441, 4.576, 18.714], [8.145, 0.705, 22.64], [5.424, 7.716, 22.831], [6.923, 2.412, 21.176], [7.447, 5.527, 17.088], [0.172, 7.718, 22.837], [4.309, 2.463, 23.119], [6.896, 7.708, 24.222], [4.209, 2.176, 20.934], [6.955, 6.119, 12.948], [1.645, 0.718, 24.227], [8.194, 5.952, 24.593], [9.56, 2.462, 23.121], [5.84, 4.015, 19.522], [5.748, 2.461, 24.646], [2.94, 9.469, 24.597], [5.07, 5.309, 14.472], [9.372, 2.715, 20.545], [7.713, 4.226, 20.611], [0.003, 9.273, 19.381], [10.209, 2.471, 18.694], [9.555, 0.517, 19.034], [1.556, 9.1, 17.856], [7.852, 0.636, 20.415], [2.896, 4.216, 22.633], [2.946, 5.968, 24.588], [2.943, 2.471, 24.595], [9.562, 5.962, 23.12], [9.441, 6.056, 16.888], [0.979, 7.229, 19.982], [6.625, 6.044, 20.798], [9.558, 9.465, 23.124], [6.894, 0.708, 24.224], [9.15, 7.81, 18.922], [5.752, 5.961, 24.643], [4.312, 5.964, 23.115], [9.266, 5.843, 20.876], [0.174, 4.212, 22.835], [3.953, 6.238, 20.817], [1.54, 9.716, 20.559], [1.65, 4.215, 24.222], [4.308, 9.465, 23.122], [5.747, 9.461, 24.65], [2.895, 0.722, 22.64], [5.179, 1.551, 14.404], [0.731, 6.889, 14.689], [5.193, 7.615, 14.033], [6.715, 6.87, 18.449], [9.154, 2.254, 16.944], [0.977, 7.319, 13.262], [7.109, 6.616, 15.36], [7.763, 3.892, 15.728], [10.238, 3.78, 15.242], [1.443, 6.68, 17.489], [4.146, 3.997, 16.268], [8.906, 1.93, 14.452], [2.465, 1.998, 18.131], [4.396, 2.711, 15.038], [3.398, 0.833, 18.51], [3.096, 7.974, 16.137], [1.263, 1.736, 17.248], [2.396, 7.89, 17.511], [2.394, 6.781, 12.941], [6.136, 6.421, 14.234], [3.326, 3.179, 17.66], [8.975, 2.976, 15.631], [5.637, 2.332, 19.946], [4.536, 1.167, 12.97], [2.759, 5.05, 15.652], [5.428, 0.361, 15.212]]}, "structure_after_r2SCAN": {"cell_angstrom": [10.5, 10.5, 30.0], "elements": "O O Si O O Si O O O O Si Si O Si O O Si Si Si O Si O O O Si Si O O O O Si Si O O O O Si O O O O O Si O Si Si O Si O O O O Si O O O O O O O O Si O Si Si Si O O Si O O O O O Hf O O O O O O Hf Hf Hf Hf O Hf Hf O O O O O O O Hf O Hf O O O O O O Hf O Hf Hf O O Hf O Hf O O O O O Hf Hf Hf O O Hf O O O Hf O O O Hf Hf O O Hf O O O O Hf Hf O O P O O O O P O O O O Al O P O O O O P O P O P Al O O O", "tags": "10011100110111100111001010010100011010000001010000110001011001111111010121122121211112211111222221211221122211222122111111112222111221221211222211111111111111111111111111", "positions_angstrom": [[8.97, 4.047, 12.16], [4.109, 6.675, 7.476], [1.584, 4.051, 8.0], [8.69, 8.153, 11.838], [5.037, 2.819, 9.363], [9.259, 2.844, 11.095], [2.352, 7.379, 5.723], [8.678, 5.124, 7.616], [2.69, 1.852, 10.01], [8.321, 1.688, 11.661], [1.629, 8.667, 6.444], [7.759, 5.009, 11.676], [10.652, 6.538, 12.177], [1.417, 7.956, 9.591], [6.785, 1.973, 13.799], [1.655, 8.47, 8.07], [7.398, 9.168, 8.532], [2.512, 5.078, 10.718], [8.103, 1.262, 13.217], [1.823, 0.858, 12.233], [3.836, 0.393, 6.301], [2.869, 3.189, 7.532], [2.204, 3.803, 11.838], [0.127, 3.354, 7.835], [1.806, 2.264, 11.314], [7.943, 5.652, 6.252], [7.91, 9.407, 5.432], [10.347, 7.572, 9.759], [6.96, 10.434, 7.612], [2.222, 6.672, 10.207], [5.672, 6.67, 7.896], [6.789, 10.482, 5.992], [5.194, 10.15, 5.751], [1.634, 9.294, 10.502], [6.071, 9.222, 11.847], [5.534, 3.272, 6.658], [9.542, 7.08, 11.041], [0.074, 8.82, 5.956], [6.182, 8.06, 8.592], [6.534, 6.389, 6.565], [7.602, 4.289, 5.38], [2.514, 9.981, 6.049], [3.943, 3.288, 6.302], [4.779, 0.349, 10.34], [9.007, 8.393, 6.158], [4.841, 10.258, 11.85], [3.984, 0.674, 7.907], [2.973, 6.073, 6.47], [8.116, 2.613, 7.283], [3.692, 1.853, 5.547], [1.202, 8.677, 13.008], [1.664, 4.359, 9.552], [9.042, 3.619, 8.131], [3.614, 4.779, 5.648], [7.008, 1.477, 5.347], [4.106, 4.999, 10.629], [8.846, 6.849, 5.606], [0.25, 2.346, 10.927], [8.728, 3.346, 9.664], [8.65, 8.45, 7.757], [5.913, 5.393, 8.864], [4.121, 1.447, 9.354], [8.092, 10.19, 12.959], [7.66, 9.364, 11.629], [2.025, 9.756, 11.999], [5.383, 4.303, 9.945], [8.496, 5.956, 10.582], [6.517, 4.189, 11.089], [7.038, 2.917, 6.117], [7.81, 9.687, 10.014], [1.665, 5.462, 7.221], [3.559, 9.36, 12.242], [1.022, 5.652, 24.443], [0.984, 4.023, 17.887], [1.076, 4.904, 16.088], [8.662, 7.393, 22.434], [5.941, 0.398, 22.629], [2.159, 1.896, 19.348], [8.706, 2.141, 24.388], [4.543, 9.153, 20.744], [1.016, 2.152, 24.448], [3.779, 6.394, 14.451], [3.256, 7.561, 20.419], [10.635, 5.719, 18.868], [5.685, 5.528, 19.101], [1.014, 9.154, 24.449], [7.414, 3.892, 24.016], [8.256, 7.42, 20.306], [9.82, 9.031, 20.821], [7.07, 0.861, 18.845], [7.325, 9.08, 20.322], [3.938, 7.305, 18.37], [8.662, 3.89, 22.43], [8.706, 9.138, 24.394], [5.941, 3.897, 22.626], [2.164, 7.403, 24.02], [0.691, 0.4, 22.632], [3.503, 0.304, 20.35], [3.412, 7.409, 22.433], [5.74, 4.775, 17.01], [8.921, 4.274, 18.526], [8.662, 0.389, 22.436], [5.941, 7.4, 22.628], [7.418, 2.085, 20.976], [7.919, 5.245, 16.95], [0.689, 7.402, 22.633], [4.826, 2.148, 22.915], [7.412, 7.393, 24.019], [4.714, 1.86, 20.714], [7.275, 5.991, 12.851], [2.162, 0.402, 24.023], [8.711, 5.637, 24.389], [10.077, 2.147, 22.917], [6.348, 3.693, 19.313], [6.265, 2.146, 24.443], [3.457, 9.154, 24.393], [5.437, 5.085, 14.328], [9.872, 2.4, 20.346], [8.201, 3.902, 20.432], [0.484, 8.965, 19.188], [10.675, 2.146, 18.506], [10.038, 0.203, 18.818], [1.987, 8.799, 17.632], [8.347, 0.309, 20.225], [3.413, 3.9, 22.43], [3.462, 5.652, 24.384], [3.46, 2.155, 24.392], [10.079, 5.646, 22.917], [9.883, 5.749, 16.685], [1.474, 6.928, 19.802], [7.114, 5.714, 20.635], [10.075, 9.149, 22.92], [7.411, 0.392, 24.02], [9.65, 7.488, 18.721], [6.269, 5.646, 24.44], [4.829, 5.649, 22.911], [9.766, 5.535, 20.687], [0.691, 3.897, 22.632], [4.428, 5.929, 20.617], [2.037, 9.409, 20.343], [2.167, 3.9, 24.018], [4.825, 9.15, 22.918], [6.264, 9.145, 24.446], [3.412, 0.406, 22.436], [5.418, 1.324, 14.297], [1.072, 6.641, 14.563], [5.507, 7.406, 13.944], [7.208, 6.57, 18.309], [9.616, 1.963, 16.729], [1.224, 7.112, 13.147], [7.462, 6.41, 15.261], [8.211, 3.636, 15.546], [10.676, 3.482, 15.002], [1.873, 6.369, 17.316], [4.537, 3.779, 16.164], [9.268, 1.669, 14.258], [2.932, 1.707, 17.948], [4.682, 2.494, 14.936], [3.879, 0.551, 18.292], [3.486, 7.657, 15.927], [1.755, 1.458, 17.031], [2.824, 7.581, 17.325], [2.615, 6.55, 12.714], [6.472, 6.233, 14.16], [3.761, 2.939, 17.546], [9.412, 2.711, 15.44], [6.144, 2.012, 19.739], [4.789, 1.067, 12.828], [3.158, 4.799, 15.47], [5.578, 0.074, 15.026]]}, "run_times": ["melt and quench of 2 cells with the learned potential PET-MAD, 64 runs (170 atoms): 2,314 to 6,516 s each on 4 vCPUs (AMD EPYC, Intel Xeon).", "r²SCAN relaxation, 128 runs (170 atoms): 113 to 1,440 s each on 16 vCPUs (AMD EPYC, Intel Xeon).", "HSE06 single point, 3 runs (170 atoms): 576 to 967 s each on 16 vCPUs (AMD EPYC, Intel Xeon)."]}